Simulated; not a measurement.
{"formula": "NaW2O5(AsO4)", "space_group": "P2_12_12_1", "property": "point defect", "of": {"defect": "V on W's site", "site": ["W", "4a", 0.1116, 0.1091, 0.6547]}, "method": {"name": "r²SCAN supercell at one k-point, searched from several starting structures in PBEsol, corrected for its size, and set against HSE06's band edges", "program": "VASP 6.6.1, with our DFT code for the band edges and the permittivity, and pydefect 0.10.1 for the correction", "known_error": "Twenty-nine levels of Ti to Cu, nearly all in tetrahedral semiconductors, were 0.2 eV from measured ones on average, but both in gaps of over 3.5 eV were 0.8 too high; formation energies were 0.5 eV off for Schottky and Frenkel pairs, nearly all in halides, and a like calculation of neutral oxygen vacancies was 0.8 eV off."}, "notes": ["Where V has a partly filled d or f shell, its levels are less sure, since r²SCAN misplaces such a shell.", "Its structure at a charge of +1 isn't described here, and may differ by bonds that are broken or made. Only the nearest neighbours are listed, so longer bonds may be left out. In such a compound of W, HSE06's gap may be too wide as well as too narrow, and the levels' depths err with it. The edges' error also passes into the formation energies of charged states, and of those with a shallow or localised carrier.", "The remaining notes are on the crystal's structure and ground state.", "The gap in r²SCAN is typically 20 to 30% too narrow, by our tests."], "caution": "Some of these results are doubtful; see the notes after them.", "structure": {"cell": {"a": 4.91, "b": 8.693, "c": 16.613}, "sites": [["Na", "4a", 0.18, 0.0179, 0.3908], ["W", "4a", 0.1116, 0.1091, 0.6547], ["W", "4a", 0.1389, 0.6178, 0.4567], ["As", "4a", 0.1308, 0.2292, 0.2293], ["O", "4a", 0.0131, 0.2709, 0.1381], ["O", "4a", 0.048, 0.7514, 0.8991], ["O", "4a", 0.1048, 0.649, 0.7457], ["O", "4a", 0.1048, 0.7521, 0.1965], ["O", "4a", 0.1295, 0.4466, 0.8708], ["O", "4a", 0.1356, 0.9726, 0.0822], ["O", "4a", 0.1542, 0.2028, 0.9781], ["O", "4a", 0.2195, 0.4987, 0.0285], ["O", "4a", 0.2206, 0.0453, 0.2437]], "relaxed_in": "r²SCAN", "starting_structure": "a calculated one from the Materials Project"}, "values": {"host_band_gap_eV": 3.22, "stable_charges": null, "transition_levels": [{"charges": "+2/+1", "above_valence_band_eV": null, "below_conduction_band_eV": null}, {"charges": "+1/-1", "above_valence_band_eV": null, "below_conduction_band_eV": null}], "formation_energy_with_fermi_level_at_valence_band_top_eV": {"+2": -1.06, "+1": null, "-1": 2.71}, "formation_energy_with_fermi_level_in_mid_gap_eV": null, "growth_for_these_energies": {"favours_the_defect": "most", "chemical_potentials_from_elements_at_0_K_eV": {"V": -6.12, "W": -5.95}, "in_equilibrium_with": ["O₂ gas at 1000 K and 1 bar", "solid WO₃ from the Materials Project", "solid NaVO(AsO₄) from the Materials Project"]}, "unpaired_electrons": {"+2": 1, "+1": 0, "-1": 0}}, "ground_state": {"method": "r²SCAN", "program": "our DFT code", "energy_above_hull_meV_per_atom": 0, "magnetic_order": "none"}, "notes_on_the_results": {"notes": ["Charges from +3 to −1 were calculated, in a supercell of 104 atoms whose images lie 9.8 Å apart. There, at one mean-value k-point, away from Γ, VASP relaxed 23 defect structures with PBEsol, and then, with r²SCAN, the best at each charge that the defect held. A relaxation stops, often at its first step in the second functional, once it is predicted to gain under 4 meV more in the first or 8 meV in the second, and that gain is counted. One that runs out of steps may have up to 50 meV left. The size correction (after Kumagai and Oba) uses a static permittivity of 14 to 114 by axis. Of two sites it is on the one that is lowest at a charge of −1, by 0.07 eV in PBEsol. Its other charges were started only there, and on another site its levels may differ.", "Aligned by the mean electrostatic potential, HSE06's valence-band top lies 0.69 eV below r²SCAN's, and its conduction-band bottom 0.34 eV above r²SCAN's, whose gap is 2.19 eV with the supercell's settings. These values leave out spin–orbit coupling, which narrows the ground state's gap by 0.02 eV. Unless it is said below, a deep level stays put while those edges move, so its depth changes by that edge's shift.", "At a charge of −1, it has 5 O at 1.61 to 1.92 Å, where W had 5 O at 1.72 to 2.00 Å. At a charge of +2, with one unpaired electron and 85% of the atoms' spin on two O, it has 5 O at 1.70 to 1.98 Å, where W had 5 O at 1.72 to 2.00 Å (of which 1 O is now 2.13 Å away), and lies 0.6 Å off the site, and one O atom has moved 1.0 Å off its site, and two O have formed a bond of 1.34 Å.", "The following capture's numbers are only for information, and aren't settled, since one of its two states is never stable. At a charge of 0 the defect can capture an electron from the conduction-band bottom, which frees 2.37 eV. The atoms then move, by 4.0 amu^½ Å in mass-weighted distance, and give 1.30 eV to phonons, so the emission peaks at 1.07 eV. Of that relaxation, 0.38 eV is the correction for the cell's size, mostly for the ions' polarisation beyond it. The motion and its forces are only those within the cell. By the forces that set off that motion, the phonons' mean energy is 67 meV, and so the Huang–Rhys factor is 19. That makes the band 0.69 eV wide at half its height in the cold, and 0.75 eV at 300 K. The two states' parabolas cross 0.22 eV up, which is the classical barrier to capture without light. Any error in HSE06's gap passes into these energies. This capture is at the level (0/−1), 0.85 eV above the valence-band top and 2.37 eV below the conduction-band bottom. That isn't among the levels above, since the state at a charge of 0 misses being stable by 0.41 eV where it comes nearest. In that state the hole traps itself. 78% of its orbital is on one O. The O's bond to As, of 1.67 Å, lengthens by 0.09 Å, its bond to V, of 2.18 Å, lengthens by 0.23 Å, and its bond to Na, of 2.39 Å, lengthens by 0.12 Å.", "The closed shell at a charge of +1 came out unstable beside a stable open one, from whose structure it wasn't started. So a lower form or spin of it may have been missed, and its energy and levels aren't settled. That charge may be the lowest in mid-gap, so the energy there isn't settled.", "These numbers aren't settled, and are only for information. The charges that came out stable are +2 and −1. With the Fermi level at the valence-band top, the formation energy came out at 0.46 eV at a charge of +1. Counted from the valence-band top, the runs put the level (+2/−1) at 1.26 eV. In mid-gap the formation energy came out at 1.10 eV.", "With the Fermi level at the valence-band top, the formation energy is 1.86 eV at a charge of 0. By these runs that charge is never stable.", "O₂ is taken as no richer than at 1000 K and 1 bar, and all else is at 0 K. With the Fermi level less than 0.53 eV above the valence-band top, or less than 0.51 eV below the conduction-band bottom, its energy is below zero, so it would form until it had pushed the Fermi level back."]}, "run_times": {"this_property": ["Our DFT code, r²SCAN single point (52 atoms, 12 k-points): 44 s on 4 vCPUs (AMD EPYC).", "Our DFT code, HSE06 single point (52 atoms, 18 k-points): 5.4 min on 32 vCPUs (AMD EPYC).", "Our DFT code, r²SCAN single point with band energies (52 atoms, 30 k-points, bands at 4 k-points): 25 s on 16 vCPUs (AMD EPYC).", "Our DFT code, r²SCAN DFPT Γ-point phonons, permittivity and Born charges with their ground state (52 atoms, 30 k-points, further k-points of its own for the field's response): 9.4 min on 16 vCPUs (AMD EPYC).", "pydefect, finite-size charge corrections, 33 runs: 2 to 5 s each on 4 vCPUs, summing to 99 s.", "Its runs, timed or not, include those on the perfect crystal, and any on an element, but not those behind its hull of competing phases."]}}